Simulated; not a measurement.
{"formula": "MgV2(PO4)2", "space_group": "C2/c", "property": "orbital make-up of the electronic states", "method": {"name": "r²SCAN+U (U = 1 eV on V), with Löwdin's projections of the states", "program": "our DFT code", "known_error": "In our tests on eleven compounds of Cr to Ni, VASP's U, which acts on other orbitals than our DFT code's, gave the d states 1 to 9 points more of the valence edge, in one made the lowest empty state another band's, and moved the d states' centre up by up to 0.4 eV and the anion's p down by up to 0.6 in the five where those were compared, while another choice of orbitals often changes a share by 10 to 60% of itself."}, "notes": ["Our DFT code projects the states on free atoms' orbitals, made orthogonal by Löwdin's method, and our own script averages over energy, so counts and shares are approximate.", "A shell's centre is the mean energy of the middle 80% of its filled states, over all its element's atoms, and its marks are the means around their 10% and 90% points. Its count includes its share of the bonds, so a formally empty shell has one too.", "What a shell has below the lowest energy that is counted, as in the 2s bands of N, O and F, is left out, so its count can be short.", "Energies are from the valence-band top, and states are counted down to −12 eV. A shell may have gaps between its marks, so its centre is a mean and needn't be a level. Weight in a distant band can pull a mark far out, and the centre too.", "The U lowers the filled states of the shell that it acts on and raises the empty ones, so these figures depend on its size.", "The shares of the highest filled and the lowest empty state are means over any states that are degenerate with them. Those within 0.3 eV can differ, since a flatter band nearby can outweigh that state.", "The rest of the states lies in shells that aren't named, such as most elements' outer s, or in no orbital, as between the atoms. Most metals' empty p shells aren't projected on, so their neighbours' counts and shares take in part of that weight.", "The remaining notes are on the crystal's structure and ground state.", "In our tests on oxides, the gap in r²SCAN with a U missed measured ones by 0.5 eV on average, and was about as often too wide as too narrow.", "r²SCAN+U can choose the wrong magnetic order, or give one to a crystal that really has none."], "caution": "The crystal's structure or ground state is in some doubt; see the notes after the results.", "values": {"filled_shells": {"V 3d": {"electrons_per_atom": 3.5, "centre_eV": -1.31, "lower_mark_eV": -6.2, "upper_mark_eV": -0.2}, "P 3p": {"electrons_per_atom": 1.0, "centre_eV": -8.22, "lower_mark_eV": -9.0, "upper_mark_eV": -5.9}, "O 2p": {"electrons_per_atom": 5.1, "centre_eV": -5.96, "lower_mark_eV": -9.2, "upper_mark_eV": -3.7}}, "shares_within_0.3_eV_of_the_valence_band_top_percent": {"V 3d": 89, "O 2p": 9, "P 3p": 1, "the rest": 2}, "shares_within_0.3_eV_of_the_conduction_band_bottom_percent": {"V 3d": 76, "O 2p": 4, "P 3p": 1, "the rest": 20}, "shares_of_the_highest_filled_state_percent": {"V 3d": 88, "O 2p": 9, "P 3p": 1, "the rest": 2}, "shares_of_the_lowest_empty_state_percent": {"V 3d": 58, "O 2p": 2, "P 3p": 1, "the rest": 39}}, "structure": {"cell": {"a": 16.034, "b": 4.732, "c": 17.266, "beta": 116.2}, "sites": [["Mg", "8f", 0.1661, 0.1527, 0.1663], ["V", "4c", 0.25, 0.25, 0], ["V", "4e", 0, 0.1703, 0.25], ["V", "8f", 0.0898, 0.2184, 0.4603], ["P", "8f", 0.0219, 0.2942, 0.6202], ["P", "8f", 0.225, 0.2074, 0.368], ["O", "8f", 0.0431, 0.3838, 0.1361], ["O", "8f", 0.0581, 0.1383, 0.7058], ["O", "8f", 0.0737, 0.1589, 0.573], ["O", "8f", 0.0846, 0.2733, 0.9391], ["O", "8f", 0.1246, 0.2137, 0.3564], ["O", "8f", 0.2205, 0.108, 0.5517], ["O", "8f", 0.2325, 0.3292, 0.2891], ["O", "8f", 0.2343, 0.4071, 0.1118]], "relaxed_in": "r²SCAN+U (U = 1 eV on V)", "starting_structure": "a calculated one from the Materials Project"}, "ground_state": {"method": "r²SCAN+U", "program": "our DFT code", "energy_above_hull_meV_per_atom": 67, "magnetic_order": "antiferromagnetic"}, "notes_on_the_results": {"notes": ["The remaining notes are on the crystal's structure and ground state.", "The electrons with a U may settle in several states, and this is the lowest that a search found in this cell."]}, "run_times": {"this_property": ["Our DFT code, r²SCAN+U single point with density of states (104 atoms, 54 k-points, 192-point k-mesh for the density of states, spin-polarised): 17 min on 32 vCPUs (AMD EPYC)."]}}